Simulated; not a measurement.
{"formula": "SrRuGe3", "space_group": "P6_3/mmc", "property": "Mössbauer parameters", "of": {"nucleus": "99Ru"}, "method": {"name": "r²SCAN", "program": "dft", "known_error": "In our tests its isomer shifts missed 11 measured ones by 0.06 mm/s on average, of a range of 1.9."}, "notes": ["The parameters are for atoms at rest. Velocities are for the γ ray of 89.4 keV. The coupling is eQVzz, for the excited level's tabulated quadrupole moment Q of +231 mb (Stone, IAEA, INDC(NDS)-0833, 2021).", "The isomer shift is against Ru metal, from the density at the nucleus by a straight line that is fitted to the measured shifts of 11 sites. Four of those are complex ions, which we calculated in salts of our own choice. We haven't compared this nucleus's calculated couplings with measured ones."], "values": {"sites": {"Ru": {"isomer_shift_mm_per_s": -0.57, "quadrupole_coupling_mm_per_s": 0.35, "Vzz_1e21_V_per_m2": 4.54, "asymmetry": 0, "Vzz_axis": "along c"}}}, "structure": {"cell": {"a": 6.159, "c": 5.903}, "sites": [["Sr", "2c", "1/3", "2/3", 0.25], ["Ru", "2a", 0, 0, 0], ["Ge", "6h", 0.8074, 0.6148, 0.25]], "relaxed_in": "r²SCAN", "starting_structure": "a calculated one from the Alexandria database"}, "ground_state": {"method": "r²SCAN", "program": "dft", "energy_above_hull_meV_per_atom": 59, "magnetic_order": "none"}, "notes_on_the_results": {"notes": ["By Löwdin's projections, Ru's d orbitals hold 7.46 electrons, and dxy + dx²−y² − (dxz + dyz)/2 − dz² is +0.16, with z along the axis of Vzz. These counts move charge from anions to cations, so they compare only between sites with like neighbours, and to about 0.03 electron. A positive imbalance makes Vzz more positive, but uneven p orbitals, which aren't counted, often outweigh it."]}, "run_times": {"this_property": ["r²SCAN single point with electric field gradients, 2 runs (10 atoms): 5 s (11×11×11 k-mesh) and 7 s (2,366 k-points) on 16 vCPUs (AMD EPYC).", "r²SCAN single point (10 atoms, 576 k-points): 35 s on 4 vCPUs (Intel Xeon).", "Together these used 5.5 vCPU-minutes."]}}